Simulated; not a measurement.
{"formula": "Ta5N6", "space_group": "P6_3/mcm", "property": "band gap", "method": {"name": "HSE06, without phonons or spin–orbit coupling, but for the values that name the coupling", "program": "dft", "known_error": "In our tests HSE06 closed several narrow gaps, of up to 0.3 eV, and an optical one of 0.75 eV. A zero can also be false where the real crystal has a lower symmetry."}, "notes": ["The calculation keeps the crystal's symmetry, so it could miss a gap that needs orbitals or charges to order, or atoms to pair."], "values": {"band_gap_eV": 0.0, "band_gap_with_spin_orbit_eV": 0.0}, "structure": {"cell": {"a": 5.185, "c": 10.421}, "sites": [["Ta", "4d", "1/3", "2/3", 0], ["Ta", "6g", 0.3241, 0, 0.25], ["N", "12k", 0.3415, 0, 0.6214]], "relaxed_in": "r²SCAN", "starting_structure": "a measured one from the Crystallography Open Database"}, "ground_state": {"method": "r²SCAN", "program": "dft", "energy_above_hull_meV_per_atom": 18, "band_gap_eV": 0.0, "band_gap_with_spin_orbit_eV": 0.0, "magnetic_order": "none"}, "notes_on_the_results": {"notes": ["When HSE06 is made self-consistent with spin–orbit coupling, there is still no gap."]}, "run_times": {"this_property": ["HSE06 single point with band energies (22 atoms, 81 k-points, bands at 7 k-points): 1.7 min on 16 vCPUs (AMD EPYC).", "HSE06 single point (22 atoms, 81 k-points): 27 s on 16 vCPUs (AMD EPYC).", "r²SCAN+SOC single point with band energies (22 atoms, 196 k-points, with a search for the band edges): 5.4 min on 16 vCPUs (AMD EPYC).", "HSE06+SOC single point with band energies (22 atoms, 81 k-points, bands at 3 k-points): 8.1 min on 32 vCPUs (AMD EPYC).", "Together these used 6.4 vCPU-hours."]}}